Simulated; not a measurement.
{"formula": "BaBi3", "space_group": "C2/m", "property": "orbital make-up of the electronic states", "method": {"name": "r²SCAN+rVV10, with Löwdin's projections of the states", "program": "our DFT code", "known_error": "In our tests on 61 crystals, our DFT code and VASP agreed within 0.05 eV on a centre and 1 point on a share nine times in ten, but another choice of orbitals often changes a share by 10 to 60% of itself, and typically moves a centre by 0.1 eV, or by 0.3 for an early metal's d and 0.7 for a metal's p."}, "notes": ["Our DFT code projects the states on free atoms' orbitals, made orthogonal by Löwdin's method, and our own script averages over energy, so counts and shares are approximate.", "A shell's centre is the mean energy of the middle 80% of its filled states, over all its element's atoms, and its marks are the means around their 10% and 90% points. Its count includes its share of the bonds, so a formally empty shell has one too.", "Energies are from the Fermi level, and states are counted down to −17 eV. A shell may have gaps between its marks, so its centre is a mean and needn't be a level. Weight in a distant band can pull a mark far out, and the centre too.", "Densities of states are of both spins, and are converged to about 5%, except beside narrow peaks and in dips. Those at the Fermi level are averaged over about 0.1 eV, so beside a steep edge they take in its tail.", "The rest of the states lies in shells that aren't named, such as most elements' outer s, or in no orbital, as between the atoms. Most metals' empty p shells aren't projected on, so their neighbours' counts and shares take in part of that weight.", "The empty d shell of Ba is projected on for the shares, and not for the counts.", "The d shell of Ba is wide enough to take in part of the neighbours' states, so its weight at the Fermi level can be too high.", "These states are calculated without spin–orbit coupling, which would split Ba 5p and Bi 6p."], "caution": "The crystal's structure or ground state is in some doubt; see the notes after the results.", "structure": {"cell": {"a": 11.123, "b": 8.667, "c": 6.686, "beta": 112.42}, "sites": [["Ba", "4i", 0.1644, 0, 0.3098], ["Bi", "4i", 0.4778, 0, 0.7637], ["Bi", "8j", 0.1388, 0.2101, 0.7884]], "relaxed_in": "r²SCAN+rVV10", "starting_structure": "a calculated one from the Alexandria database"}, "values": {"filled_shells": {"Ba 5p": {"electrons_per_atom": 6.0, "centre_eV": -14.02, "lower_mark_eV": -14.2, "upper_mark_eV": -13.5}, "Bi 6s": {"electrons_per_atom": 1.8, "centre_eV": -10.8, "lower_mark_eV": -12.6, "upper_mark_eV": -7.8}, "Bi 6p": {"electrons_per_atom": 3.5, "centre_eV": -2.38, "lower_mark_eV": -5.8, "upper_mark_eV": -0.9}}, "states_at_the_fermi_level_per_eV_per_atom": 0.22, "mean_states_per_eV_per_atom_in_ranges_from_the_fermi_level": {"−1.5 to 0 eV": 0.54, "−0.3 to 0 eV": 0.2, "0 to 0.3 eV": 0.27, "0 to 1.5 eV": 0.5}, "shares_at_the_fermi_level_percent": {"Bi 6p": 73, "Ba 5d": 16, "Bi 6s": 7, "the rest": 4}, "states_at_the_fermi_level_per_eV_per_atom_of_its_element": {"Ba 5d": 0.14, "Bi 6s": 0.02, "Bi 6p": 0.21}}, "ground_state": {"method": "r²SCAN+rVV10", "program": "our DFT code", "energy_above_hull_meV_per_atom": 20, "magnetic_order": "none"}, "notes_on_the_results": {"notes": ["Within 1.5 eV of the Fermi level the density of states, per eV and atom and averaged over about 0.1 eV, is highest (0.94) at −1.35 eV. Within 1.5 eV of the Fermi level it is lowest (0.19) at −0.15 eV.", "The remaining notes are on the crystal's structure and ground state.", "Learned potentials relaxed some other structures of this formula and put them higher, and DFT didn't calculate them, so one may still be lower."]}, "run_times": {"this_property": ["Our DFT code, r²SCAN+rVV10 single point with density of states, 2 runs (8 atoms, 6×6×6 k-mesh, 1,100-point k-mesh for the density of states): 49 to 51 s each on 16 vCPUs (AMD EPYC).", "Of these, the runs added for the analysis of the shells (methods run: r²SCAN+rVV10) used 14 vCPU-minutes.", "Of these, the runs added for the analysis of the Fermi level (methods run: r²SCAN+rVV10) used 13 vCPU-minutes.", "A calculation may also rest on runs that weren't added for it."]}}